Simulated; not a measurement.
{"formula": "Ag5Cl2F5", "space_group": "P-1", "property": "magnetic ground state among collinear orders", "method": {"name": "r²SCAN", "program": "dft", "known_error": "On oxides and halides that come out as metals without a U in our tests, it told rightly whether a magnet has a net moment or is an antiferromagnet in 25 of 44, and gave moments to 32 of 38 that have no magnetic order. Its competing phases and elements may have used any of our builds. Put on one zero, their energies agreed within 0.13 meV per atom in nine of ten, but about one magnetic run in fifty ended in another state."}, "notes": ["The moments are spins alone, and a site's is that within a sphere whose radius is about 0.4 of its atom's shortest bond.", "A label such as Ag1 counts that element's sites, in the structure's order.", "The polarisation is averaged over about 0.1 eV.", "Without a U, r²SCAN can turn an insulating oxide or halide with moments into a metal.", "r²SCAN can give a metal moments that are too large, or that the real one lacks, and can choose the wrong order."], "caution": "Some of these results are doubtful; see the notes after them.", "structure": {"cell": {"a": 3.543, "b": 5.727, "c": 10.461, "alpha": 75.36, "beta": 76.53, "gamma": 81.63}, "sites": [["Ag", "1a", 0, 0, 0], ["Ag", "2i", 0.1571, 0.4524, 0.1808], ["Ag", "2i", 0.3074, 0.2324, 0.5654], ["Cl", "2i", 0.2642, 0.9145, 0.7774], ["F", "1b", 0, 0, 0.5], ["F", "2i", 0.3436, 0.3086, 0.9417], ["F", "2i", 0.3555, 0.5257, 0.3746]], "relaxed_in": "r²SCAN", "starting_structure": "a calculated one from the Alexandria database"}, "values": {"magnetic_order": "ferrimagnetic", "kind_of_order_is_decided_in_this_method": false, "net_moment_μB_per_formula_unit": 0.03, "magnetisation_T": 0.002, "site_moments_μB": {"Ag1": -0.3, "Ag2": -0.04, "Ag3": 0.22, "Cl": -0.04, "F1": 0.11, "F2": -0.09, "F3": 0.06}, "spin_polarisation_at_fermi_level_percent": 18, "list_of_orders": [{"order": "parallel spins", "energy_meV_per_magnetic_atom": 0}, {"order": "the ground state's order (spins opposed in none of the Ag3–Ag3 pairs at 3.32 Å, none of the Ag1–Ag1 pairs at 3.52 Å, all of the Ag1–Ag3 pairs at 4.24 Å and none of the Ag3–Ag3 pairs at 4.34 Å)", "energy_meV_per_magnetic_atom": 0.2}, {"order": "spins opposed in all of the Ag3–Ag3 pairs at 3.32 Å, all of the Ag1–Ag1 pairs at 3.52 Å, all of the Ag1–Ag3 pairs at 4.24 Å and none of the Ag3–Ag3 pairs at 4.34 Å", "energy_meV_per_magnetic_atom": 1.2}, {"order": "spins opposed in none of the Ag3–Ag3 pairs at 3.32 Å, all of the Ag1–Ag1 pairs at 3.52 Å, none of the Ag1–Ag3 pairs at 4.24 Å and all of the Ag3–Ag3 pairs at 4.34 Å", "energy_meV_per_magnetic_atom": 10.7}]}, "ground_state": {"method": "r²SCAN", "program": "dft", "energy_above_hull_meV_per_atom": 15}, "notes_on_the_results": {"notes": ["Another order lies about as low in the rougher runs, and the net moment is small, so the kind of order isn't decided.", "By their coarse meshes of k-points, the list's energies can be several meV off.", "Spins are parallel out to 3.65 Å, and opposed in all of the Ag1–Ag3 pairs at 4.32 Å and in none of the Ag3–Ag3 pairs at 5.29 Å. The pairs that F bridges at over 140° are Ag–F–Ag at 4.31 Å (180°), all parallel.", "This is the lowest state found from 20 collinear starts. The list's distances and energies, per magnetic atom, are from rougher runs with fewer k-points, on the structure relaxed from parallel spins. With the two compared states relaxed and with the full k-points, this state lies 4.4 meV per magnetic atom below parallel spins. The list leaves out further states, from +4.5 up. The atoms that count as magnetic here are 3/5 of the Ag."]}}